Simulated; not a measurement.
{"formula": "Pd2ZrIn", "space_group": "Fm-3m", "property": "Raman spectrum", "method": {"name": "harmonic modes at Γ, from force constants by perturbation theory in r²SCAN", "program": "The DFT code, with our own scripts for the modes and their symmetries", "known_error": "In our tests on 8 metals, half of 23 measured Raman lines were met within 2.1%, but three were 13 to 15% off."}, "notes": ["The lines' areas aren't calculated.", "The k-points can move a metal's low modes far: in our tests a denser mesh raised one by half in one metal, and made a large imaginary one real in another."], "caution": "Some of these results are doubtful; see the notes after them.", "values": {"lines_allowed_by_symmetry": 1, "strongest_line_cm-1": 70, "strongest_line_percent_of_area": null, "strongest_line_efficiency_1e-9_per_cm_per_sr": null, "total_efficiency_1e-9_per_cm_per_sr": null, "lines": [{"frequency_cm-1": 70, "symmetry": "T2g", "kinetic_energy_and_motion": "Pd 100%"}], "optical_modes_by_where_symmetry_allows_them": {"Raman": "T2g", "infrared": "2T1u"}}, "structure": {"cell": {"a": 6.581}, "sites": [["Pd", "8c", 0.25, 0.25, 0.25], ["Zr", "4a", 0, 0, 0], ["In", "4b", 0.5, 0.5, 0.5]], "relaxed_in": "r²SCAN", "starting_structure": "a calculated one from the Materials Cloud three-dimensional crystals database, as copied in the data set Massive Atomic Diversity"}, "ground_state": {"method": "r²SCAN", "program": "dft", "energy_above_hull_meV_per_atom": 0, "magnetic_order": "none"}, "notes_on_the_results": {"notes": ["In r²SCAN the crystal has no gap, so any laser would be in resonance.", "A separate calculation of its harmonic spectrum, by frozen waves, found no imaginary mode at its own wavevectors."]}, "run_times": {"this_property": ["r²SCAN DFPT Γ-point phonons with their ground state (4 atoms, 14×14×14 k-mesh): 2.1 min on 16 vCPUs (AMD EPYC)."]}}